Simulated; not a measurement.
{"formula": "LiAlO2", "space_group": "R-3m", "property": "band gap", "method": {"name": "HSE06, without phonons or spin–orbit coupling, but for the values that name the coupling", "program": "dft"}, "notes": ["HSE06's band edges were sought on its k-mesh, at points where the ground state's bands lie at or near their edges, and where its own levels pointed to a narrower gap. So a place that symmetry doesn't fix is usually taken from those bands, and is only rough.", "Coordinates of k are in the reciprocal axes of the conventional cell.", "The remaining notes are on the crystal's structure and ground state.", "The measured crystal that matches it was made under high pressure, and may be only metastable at normal pressure."], "values": {"band_gap_eV": 8.42, "gap_type": "indirect", "valence_top_at": "near k = (0.08, 0.08, 0)", "conduction_bottom_at": "Γ", "least_direct_gap_eV": 8.53, "least_direct_gap_at": "Γ", "band_gap_with_spin_orbit_eV": 8.42}, "structure": {"cell": {"a": 2.797, "c": 14.162}, "sites": [["Li", "3a", 0, 0, 0], ["Al", "3b", 0, 0, 0.5], ["O", "6c", 0, 0, 0.2385]], "relaxed_in": "r²SCAN", "starting_structure": "a measured one from the Crystallography Open Database"}, "ground_state": {"method": "r²SCAN", "program": "dft", "energy_above_hull_meV_per_atom": 0, "band_gap_eV": 7.47, "magnetic_order": "none"}, "notes_on_the_results": {"notes": ["Spin–orbit coupling doesn't change the gap in r²SCAN on this structure, and so is taken not to change HSE06's."], "on_the_method": {"known_error": "In our tests on 19 crystals other than halides to which it gave over 6 eV, HSE06 missed the measured gap, mostly an edge of absorption, by 0.65 eV on average, and was usually too narrow."}}, "run_times": {"this_property": ["HSE06 single point with band energies (4 atoms, 196 k-points, bands at 1 k-point): 4 s on 16 vCPUs (AMD EPYC).", "r²SCAN+SOC single point with band energies (4 atoms, 256 k-points, with a search for the band edges over many further k-points): 6 s on 4 vCPUs (AMD EPYC).", "Together these used 88 vCPU-seconds.", "Of these, the runs added for a study of the band edges with spin–orbit coupling (methods run: r²SCAN+SOC) used 24 vCPU-seconds.", "A calculation may also rest on runs that weren't added for it."]}}